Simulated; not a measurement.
{"formula": "Ba2ScTaS6", "space_group": "P2_1/c", "property": "orbital make-up of the electronic states", "method": {"name": "r²SCAN, with Löwdin's projections of the states", "program": "our DFT code", "known_error": "In our tests on 61 crystals, our DFT code and VASP agreed within 0.05 eV on a centre and 1 point on a share nine times in ten, but another choice of orbitals often changes a share by 10 to 60% of itself, and typically moves a centre by 0.1 eV, or by 0.3 for an early metal's d and 0.7 for a metal's p."}, "notes": ["Our DFT code projects the states on free atoms' orbitals, made orthogonal by Löwdin's method, and our own script averages over energy, so counts and shares are approximate.", "A shell's centre is the mean energy of the middle 80% of its filled states, over all its element's atoms, and its marks are the means around their 10% and 90% points. Its count includes its share of the bonds, so a formally empty shell has one too.", "Energies are from the valence-band top, and states are counted down to −17 eV. A shell may have gaps between its marks, so its centre is a mean and needn't be a level. Weight in a distant band can pull a mark far out, and the centre too.", "The shares of the highest filled and the lowest empty state are means over any states that are degenerate with them. Those within 0.3 eV can differ, since a flatter band nearby can outweigh that state.", "The rest of the states lies in shells that aren't named, such as most elements' outer s, or in no orbital, as between the atoms. Most metals' empty p shells aren't projected on, so their neighbours' counts and shares take in part of that weight.", "The empty d shell of Ba is projected on for the shares, and not for the counts.", "The d shells of Ba and Sc are wide enough to take in part of the neighbours' states, so their weight in the filled states can be too high.", "These states are calculated without spin–orbit coupling, which would split Ba 5p and Ta 5d."], "values": {"filled_shells": {"Ba 5p": {"electrons_per_atom": 6.0, "centre_eV": -11.98, "lower_mark_eV": -12.8, "upper_mark_eV": -11.2}, "Sc 3d": {"electrons_per_atom": 1.7, "centre_eV": null, "lower_mark_eV": null, "upper_mark_eV": -0.8}, "Ta 5d": {"electrons_per_atom": 3.5, "centre_eV": null, "lower_mark_eV": null, "upper_mark_eV": -2.0}, "S 3p": {"electrons_per_atom": 4.9, "centre_eV": -2.03, "lower_mark_eV": -3.9, "upper_mark_eV": -0.4}}, "shares_within_0.3_eV_of_the_valence_band_top_percent": {"S 3p": 92, "Ba 5d": 4, "Sc 3d": 1, "Ta 5d": 1, "the rest": 2}, "shares_within_0.3_eV_of_the_conduction_band_bottom_percent": {"Ta 5d": 54, "Sc 3d": 25, "S 3p": 11, "Ba 5d": 4, "the rest": 5}, "shares_of_the_highest_filled_state_percent": {"S 3p": 91, "Ba 5d": 5, "Sc 3d": 1, "Ta 5d": 1, "the rest": 2}, "shares_of_the_lowest_empty_state_percent": {"Ta 5d": 52, "Sc 3d": 32, "S 3p": 7, "Ba 5d": 6, "the rest": 4}}, "structure": {"cell": {"a": 6.964, "b": 6.979, "c": 12.07, "beta": 125.14}, "sites": [["Ba", "4e", 0.2567, 0.0372, 0.7497], ["Sc", "2a", 0, 0, 0], ["Ta", "2d", 0.5, 0, 0.5], ["S", "4e", 0.2014, 0.0016, 0.2559], ["S", "4e", 0.2531, 0.712, 0.0289], ["S", "4e", 0.3163, 0.2224, 0.0278]], "relaxed_in": "r²SCAN", "starting_structure": "a calculated one from the Open Quantum Materials Database"}, "ground_state": {"method": "r²SCAN", "program": "our DFT code", "energy_above_hull_meV_per_atom": 19, "magnetic_order": "none"}, "notes_on_the_results": {"notes": ["Part of Sc 3d lies far down, among the s bands, which pull its lower mark down to −9.3 eV, and can pull its centre too, which comes out at −2.82 eV, so neither is given as a value.", "Part of Ta 5d lies far down, among the s bands, which pull its lower mark down to −10.2 eV, and can pull its centre too, which comes out at −3.80 eV, so neither is given as a value.", "The highest energy at which Ba 5p holds most of the states is −11.88 eV, with no empty range between that and the next filled states.", "The remaining notes are on the crystal's structure and ground state.", "At its size, the gap in r²SCAN is typically 20 to 40% too narrow, by our tests, and can be under half the real one."]}, "run_times": {"this_property": ["Our DFT code, r²SCAN single point with density of states, 2 runs (20 atoms, 48 k-points, 384-point k-mesh for the density of states): 52 to 68 s each on 16 vCPUs (AMD EPYC).", "Of these, the runs added for the analysis of the shells (methods run: r²SCAN) used 14 vCPU-minutes.", "Of these, the runs added for the analysis of the band edges (methods run: r²SCAN) used 18 vCPU-minutes.", "A calculation may also rest on runs that weren't added for it."]}}